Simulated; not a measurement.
{"material": "amorphous Hf₀.₆La₀.₄O₁.₅₄N₀.₁₇ on 4H-SiC", "family": "amorphous insulators on GaN and silicon carbide", "design": {"channel": "4H-SiC", "host": "Hf", "guest": "La", "share": 0.4, "nitrogen": 0.1}, "what": "one periodic stack of amorphous Hf₀.₆La₀.₄O₁.₅₄N₀.₁₇ and 4H-SiC(0001), with two interfaces", "formula": "Hf20La13C120H24N7O61Si120", "method": "Quenched from the melt with the learned potential PET-MAD, and partly relaxed in r²SCAN with the channel's inner planes held. The barriers use this stack's line-up, HSE06 edges for the channel, and dielectric-dependent PBE0 edges for the vibrating glass. The channel is two mirrored halves, whose backs are capped with hydrogen and face each other across a gap.", "check_against_measurements": {"summary": "Barriers for holes were compared with 18 photoemission values from three groups, mostly of simple oxides on GaN. A change of insulator within one group's values was 0.63 eV off, against 1.03 eV for predicting no change, but among the metal oxides alone it was hardly better than predicting no change. Barriers for electrons failed the same check (1.6 eV off, no better than no change), and oxynitrides, the interface's own dipole and the other properties are unchecked.", "properties": {"barrier for holes": {"bar": "missed, with an error in a change of 0.63 eV, where 0.5 was allowed and predicting no change gives 1.03", "least_change_taken_as_resolved": "0.65 eV"}}, "failed": {"barrier for electrons": "an error in a change of 1.63 eV, against a bar of 0.50 and 1.60 for predicting no change"}}, "known_limit": "Against 12 measured cases on GaN and SiC, ten of this method's conduction edges were within about 0.8 eV, as often high as low. MgO's was about 3 eV too low, and that of an oxide of Al and Ti 1.5 eV too high. So a change in the barrier for electrons between insulators was no better than predicting none.", "caveats": ["By our own rule, a cell is partly crystallised if its cations' strongest Bragg peak is over half a perfect crystal's. Glassy ones have 0.15 to 0.4 of it, and some lie between.", "The hybrid's gaps of these glasses can miss those of real films by about 2 eV either way. Silica's is 9.9 eV against a measured 8.9 (Afanas'ev and Stesmans, 2000), and MgO's barriers on GaN are 2.3 eV for holes and 0.1 for electrons, against a measured 1.2 and 2.8 (Supardan and colleagues, 2019)."], "against_photoemission": "This very pair wasn't compared. In the check's HfO₂ on 4H-SiC, the insulator's conduction edge over the channel's valence edge is 0.23 eV above one group's measured value, and the barrier for holes is 0.57 eV above one group's measured value. Nitrogen moves the valence edge, and this design may miss by another amount.", "quench_ps": 13.8, "partly_crystallised": false, "strongest_bragg_peak_of_the_cations": 0.285, "barriers_ev": {"electrons": 0.846, "holes": 0.858}, "r2scan_gap_at_one_k_point_ev": 1.439, "largest_force_left_ev_angstrom": 0.062, "structure_from_learned_potential": {"lattice_angstrom": [[9.228, 5.328, 0.0], [-9.228, 5.328, 0.0], [0.0, 0.0, 44.756]], "sites_fractional": [["Si", 0.0063, 0.5047, 0.612], ["Si", 0.1684, 0.8351, 0.6087], ["Si", 0.0016, 0.0023, 0.6161], ["Si", 0.1692, 0.3381, 0.6131], ["Si", 0.3372, 0.6709, 0.6126], ["Si", 0.3362, 0.1739, 0.6124], ["Si", 0.5056, 0.5053, 0.6146], ["Si", 0.6677, 0.8445, 0.6115], ["Si", 0.4936, 0.0003, 0.6121], ["Si", 0.6751, 0.3382, 0.6149], ["Si", 0.8414, 0.6651, 0.613], ["Si", 0.8376, 0.1703, 0.6126], ["C", 0.1708, 0.6692, 0.5974], ["C", 0.3325, 0.0056, 0.5972], ["C", 0.1672, 0.1692, 0.5992], ["C", 0.3377, 0.5032, 0.5992], ["C", 0.4988, 0.8367, 0.5973], ["C", 0.5067, 0.3386, 0.5997], ["C", 0.6729, 0.6728, 0.6003], ["C", 0.8386, 0.0048, 0.5983], ["C", 0.6671, 0.1676, 0.5997], ["C", 0.8375, 0.5006, 0.5979], ["C", 0.0002, 0.836, 0.5987], ["C", 0.003, 0.3371, 0.5982], ["Si", 0.1673, 0.6669, 0.5556], ["Si", 0.3329, 0.0009, 0.5555], ["Si", 0.1661, 0.1668, 0.5568], ["Si", 0.3343, 0.5002, 0.5567], ["Si", 0.4997, 0.8338, 0.5558], ["Si", 0.5014, 0.3345, 0.5569], ["Si", 0.6678, 0.6675, 0.557], ["Si", 0.8349, 0.001, 0.5564], ["Si", 0.6667, 0.167, 0.5569], ["Si", 0.8335, 0.4996, 0.5561], ["Si", 0.9998, 0.8341, 0.5563], ["Si", 0.0004, 0.3337, 0.5562], ["C", 0.1667, 0.5, 0.5421], ["C", 0.3333, 0.8333, 0.5421], ["C", 0.1667, 1.0, 0.5421], ["C", 0.3333, 0.3333, 0.5421], ["C", 0.5, 0.6667, 0.5421], ["C", 0.5, 0.1667, 0.5421], ["C", 0.6667, 0.5, 0.5421], ["C", 0.8333, 0.8333, 0.5421], ["C", 0.6667, 1.0, 0.5421], ["C", 0.8333, 0.3333, 0.5421], ["C", 0.0, 0.6667, 0.5421], ["C", 0.0, 0.1667, 0.5421], ["Si", 0.1667, 0.5, 0.4998], ["Si", 0.3333, 0.8333, 0.4998], ["Si", 0.1667, 1.0, 0.4998], ["Si", 0.3333, 0.3333, 0.4998], ["Si", 0.5, 0.6667, 0.4998], ["Si", 0.5, 0.1667, 0.4998], ["Si", 0.6667, 0.5, 0.4998], ["Si", 0.8333, 0.8333, 0.4998], ["Si", 0.6667, 1.0, 0.4998], ["Si", 0.8333, 0.3333, 0.4998], ["Si", 0.0, 0.6667, 0.4998], ["Si", 0.0, 0.1667, 0.4998], ["C", 0.1667, 0.6667, 0.4857], ["C", 0.3333, 0.0, 0.4857], ["C", 0.1667, 0.1667, 0.4857], ["C", 0.3333, 0.5, 0.4857], ["C", 0.5, 0.8333, 0.4857], ["C", 0.5, 0.3333, 0.4857], ["C", 0.6667, 0.6667, 0.4857], ["C", 0.8333, 0.0, 0.4857], ["C", 0.6667, 0.1667, 0.4857], ["C", 0.8333, 0.5, 0.4857], ["C", 0.0, 0.8333, 0.4857], ["C", 0.0, 0.3333, 0.4857], ["Si", 0.1667, 0.6667, 0.4435], ["Si", 0.3333, 0.0, 0.4435], ["Si", 0.1667, 0.1667, 0.4435], ["Si", 0.3333, 0.5, 0.4435], ["Si", 0.5, 0.8333, 0.4435], ["Si", 0.5, 0.3333, 0.4435], ["Si", 0.6667, 0.6667, 0.4435], ["Si", 0.8333, 0.0, 0.4435], ["Si", 0.6667, 0.1667, 0.4435], ["Si", 0.8333, 0.5, 0.4435], ["Si", 0.0, 0.8333, 0.4435], ["Si", 0.0, 0.3333, 0.4435], ["C", 1.0, 0.5, 0.4296], ["C", 0.1667, 0.8333, 0.4296], ["C", 0.0, 0.0, 0.4296], ["C", 0.1667, 0.3333, 0.4296], ["C", 0.3333, 0.6667, 0.4296], ["C", 0.3333, 0.1667, 0.4296], ["C", 0.5, 0.5, 0.4296], ["C", 0.6667, 0.8333, 0.4296], ["C", 0.5, 1.0, 0.4296], ["C", 0.6667, 0.3333, 0.4296], ["C", 0.8333, 0.6667, 0.4296], ["C", 0.8333, 0.1667, 0.4296], ["Si", 1.0, 0.5, 0.3873], ["Si", 0.1667, 0.8333, 0.3873], ["Si", 0.0, 0.0, 0.3873], ["Si", 0.1667, 0.3333, 0.3873], ["Si", 0.3333, 0.6667, 0.3873], ["Si", 0.3333, 0.1667, 0.3873], ["Si", 0.5, 0.5, 0.3873], ["Si", 0.6667, 0.8333, 0.3873], ["Si", 0.5, 1.0, 0.3873], ["Si", 0.6667, 0.3333, 0.3873], ["Si", 0.8333, 0.6667, 0.3873], ["Si", 0.8333, 0.1667, 0.3873], ["C", 0.1667, 0.6667, 0.3732], ["C", 0.3333, 0.0, 0.3732], ["C", 0.1667, 0.1667, 0.3732], ["C", 0.3333, 0.5, 0.3732], ["C", 0.5, 0.8333, 0.3732], ["C", 0.5, 0.3333, 0.3732], ["C", 0.6667, 0.6667, 0.3732], ["C", 0.8333, 0.0, 0.3732], ["C", 0.6667, 0.1667, 0.3732], ["C", 0.8333, 0.5, 0.3732], ["C", 0.0, 0.8333, 0.3732], ["C", 0.0, 0.3333, 0.3732], ["H", 0.1667, 0.6667, 0.3493], ["H", 0.3333, 0.0, 0.3493], ["H", 0.1667, 0.1667, 0.3493], ["H", 0.3333, 0.5, 0.3493], ["H", 0.5, 0.8333, 0.3493], ["H", 0.5, 0.3333, 0.3493], ["H", 0.6667, 0.6667, 0.3493], ["H", 0.8333, 0.0, 0.3493], ["H", 0.6667, 0.1667, 0.3493], ["H", 0.8333, 0.5, 0.3493], ["H", 0.0, 0.8333, 0.3493], ["H", 0.0, 0.3333, 0.3493], ["Si", 0.9991, 0.4975, 0.9994], ["Si", 0.1633, 0.8275, 0.9987], ["Si", 0.0023, 0.0025, 0.0007], ["Si", 0.163, 0.3295, 0.0026], ["Si", 0.3308, 0.6651, 0.9994], ["Si", 0.334, 0.1719, 0.0], ["Si", 0.4998, 0.5025, 1.0], ["Si", 0.6706, 0.8357, 0.9987], ["Si", 0.4967, 0.9974, 0.997], ["Si", 0.6646, 0.3371, 0.9996], ["Si", 0.8304, 0.6635, 0.9996], ["Si", 0.8364, 0.1661, 0.0002], ["C", 0.1652, 0.6642, 0.0138], ["C", 0.3315, 1.0, 0.012], ["C", 0.1673, 0.1658, 0.0153], ["C", 0.3323, 0.4996, 0.0137], ["C", 0.4995, 0.8331, 0.0124], ["C", 0.4999, 0.3362, 0.0142], ["C", 0.6661, 0.6665, 0.0138], ["C", 0.835, 0.001, 0.0145], ["C", 0.6654, 0.1666, 0.0116], ["C", 0.8335, 0.4995, 0.0135], ["C", 0.9981, 0.8315, 0.013], ["C", 0.9984, 0.3331, 0.0148], ["Si", 0.1665, 0.6664, 0.0561], ["Si", 0.3331, 0.9998, 0.0554], ["Si", 0.1667, 0.1661, 0.0569], ["Si", 0.3336, 0.5005, 0.0563], ["Si", 0.4998, 0.8336, 0.0554], ["Si", 0.5001, 0.334, 0.0564], ["Si", 0.6666, 0.6667, 0.0561], ["Si", 0.8336, 0.0001, 0.0564], ["Si", 0.666, 0.1663, 0.0554], ["Si", 0.8334, 0.5, 0.0561], ["Si", 0.9996, 0.8329, 0.0559], ["Si", 0.9994, 0.3334, 0.0567], ["C", 0.1667, 0.5, 0.0702], ["C", 0.3333, 0.8333, 0.0702], ["C", 0.1667, 1.0, 0.0702], ["C", 0.3333, 0.3333, 0.0702], ["C", 0.5, 0.6667, 0.0702], ["C", 0.5, 0.1667, 0.0702], ["C", 0.6667, 0.5, 0.0702], ["C", 0.8333, 0.8333, 0.0702], ["C", 0.6667, 1.0, 0.0702], ["C", 0.8333, 0.3333, 0.0702], ["C", 0.0, 0.6667, 0.0702], ["C", 0.0, 0.1667, 0.0702], ["Si", 0.1667, 0.5, 0.1125], ["Si", 0.3333, 0.8333, 0.1125], ["Si", 0.1667, 1.0, 0.1125], ["Si", 0.3333, 0.3333, 0.1125], ["Si", 0.5, 0.6667, 0.1125], ["Si", 0.5, 0.1667, 0.1125], ["Si", 0.6667, 0.5, 0.1125], ["Si", 0.8333, 0.8333, 0.1125], ["Si", 0.6667, 1.0, 0.1125], ["Si", 0.8333, 0.3333, 0.1125], ["Si", 0.0, 0.6667, 0.1125], ["Si", 0.0, 0.1667, 0.1125], ["C", 0.1667, 0.6667, 0.1266], ["C", 0.3333, 0.0, 0.1266], ["C", 0.1667, 0.1667, 0.1266], ["C", 0.3333, 0.5, 0.1266], ["C", 0.5, 0.8333, 0.1266], ["C", 0.5, 0.3333, 0.1266], ["C", 0.6667, 0.6667, 0.1266], ["C", 0.8333, 0.0, 0.1266], ["C", 0.6667, 0.1667, 0.1266], ["C", 0.8333, 0.5, 0.1266], ["C", 0.0, 0.8333, 0.1266], ["C", 0.0, 0.3333, 0.1266], ["Si", 0.1667, 0.6667, 0.1688], ["Si", 0.3333, 0.0, 0.1688], ["Si", 0.1667, 0.1667, 0.1688], ["Si", 0.3333, 0.5, 0.1688], ["Si", 0.5, 0.8333, 0.1688], ["Si", 0.5, 0.3333, 0.1688], ["Si", 0.6667, 0.6667, 0.1688], ["Si", 0.8333, 0.0, 0.1688], ["Si", 0.6667, 0.1667, 0.1688], ["Si", 0.8333, 0.5, 0.1688], ["Si", 0.0, 0.8333, 0.1688], ["Si", 0.0, 0.3333, 0.1688], ["C", 1.0, 0.5, 0.1827], ["C", 0.1667, 0.8333, 0.1827], ["C", 0.0, 0.0, 0.1827], ["C", 0.1667, 0.3333, 0.1827], ["C", 0.3333, 0.6667, 0.1827], ["C", 0.3333, 0.1667, 0.1827], ["C", 0.5, 0.5, 0.1827], ["C", 0.6667, 0.8333, 0.1827], ["C", 0.5, 1.0, 0.1827], ["C", 0.6667, 0.3333, 0.1827], ["C", 0.8333, 0.6667, 0.1827], ["C", 0.8333, 0.1667, 0.1827], ["Si", 1.0, 0.5, 0.225], ["Si", 0.1667, 0.8333, 0.225], ["Si", 0.0, 0.0, 0.225], ["Si", 0.1667, 0.3333, 0.225], ["Si", 0.3333, 0.6667, 0.225], ["Si", 0.3333, 0.1667, 0.225], ["Si", 0.5, 0.5, 0.225], ["Si", 0.6667, 0.8333, 0.225], ["Si", 0.5, 1.0, 0.225], ["Si", 0.6667, 0.3333, 0.225], ["Si", 0.8333, 0.6667, 0.225], ["Si", 0.8333, 0.1667, 0.225], ["C", 0.1667, 0.6667, 0.2391], ["C", 0.3333, 0.0, 0.2391], ["C", 0.1667, 0.1667, 0.2391], ["C", 0.3333, 0.5, 0.2391], ["C", 0.5, 0.8333, 0.2391], ["C", 0.5, 0.3333, 0.2391], ["C", 0.6667, 0.6667, 0.2391], ["C", 0.8333, 0.0, 0.2391], ["C", 0.6667, 0.1667, 0.2391], ["C", 0.8333, 0.5, 0.2391], ["C", 0.0, 0.8333, 0.2391], ["C", 0.0, 0.3333, 0.2391], ["H", 0.1667, 0.6667, 0.263], ["H", 0.3333, 0.0, 0.263], ["H", 0.1667, 0.1667, 0.263], ["H", 0.3333, 0.5, 0.263], ["H", 0.5, 0.8333, 0.263], ["H", 0.5, 0.3333, 0.263], ["H", 0.6667, 0.6667, 0.263], ["H", 0.8333, 0.0, 0.263], ["H", 0.6667, 0.1667, 0.263], ["H", 0.8333, 0.5, 0.263], ["H", 0.0, 0.8333, 0.263], ["H", 0.0, 0.3333, 0.263], ["O", 0.5334, 0.7441, 0.8028], ["O", 0.0692, 0.0108, 0.8222], ["Hf", 0.0805, 0.7522, 0.8774], ["Hf", 0.7062, 0.4944, 0.7419], ["O", 0.8944, 0.257, 0.9033], ["Hf", 0.0374, 0.3815, 0.8695], ["O", 0.1537, 0.3131, 0.9663], ["O", 0.5706, 0.0911, 0.8367], ["O", 0.8876, 0.6602, 0.7119], ["N", 0.1858, 0.4253, 0.9136], ["O", 0.036, 0.5552, 0.8926], ["O", 0.1823, 0.2463, 0.7061], ["O", 0.9181, 0.9617, 0.7588], ["O", 0.8471, 0.1727, 0.6491], ["La", 0.6346, 0.0309, 0.6824], ["O", 0.7355, 0.4135, 0.9029], ["O", 0.6576, 0.8655, 0.6471], ["O", 0.7023, 0.3537, 0.6512], ["O", 0.3011, 0.8138, 0.7073], ["O", 0.5115, 0.3295, 0.7539], ["La", 0.2274, 0.1898, 0.8608], ["Hf", 0.8596, 0.8412, 0.938], ["O", 0.0008, 0.4909, 0.9626], ["Hf", 0.5537, 0.9412, 0.805], ["Hf", 0.6594, 0.5016, 0.9298], ["O", 0.2836, 0.787, 0.904], ["O", 0.7584, 0.6775, 0.763], ["O", 0.0039, 0.8292, 0.9075], ["Hf", 0.3747, 0.2825, 0.7869], ["O", 0.4392, 0.1088, 0.7088], ["Hf", 0.3178, 0.354, 0.9351], ["O", 0.3376, 0.1941, 0.9633], ["O", 0.5789, 0.8827, 0.879], ["O", 0.8664, 0.9997, 0.9115], ["O", 0.8599, 0.6532, 0.6495], ["Hf", 0.3522, 0.9753, 0.742], ["La", 0.5546, 0.7142, 0.7491], ["O", 0.3342, 0.6751, 0.6487], ["O", 0.1505, 0.9411, 0.7248], ["O", 0.1761, 0.164, 0.9143], ["La", 0.7214, 0.7338, 0.6773], ["O", 0.3211, 0.6556, 0.9622], ["Hf", 0.1503, 0.5831, 0.931], ["Hf", 0.4247, 0.9384, 0.8665], ["O", 0.1479, 0.5481, 0.7885], ["N", 0.3408, 0.8142, 0.8249], ["Hf", 0.0177, 0.1789, 0.6765], ["O", 0.6531, 0.8571, 0.7087], ["Hf", 0.9695, 0.8132, 0.7475], ["La", 0.6449, 0.3159, 0.8562], ["O", 0.0067, 0.1822, 0.8571], ["O", 0.4713, 0.3923, 0.9059], ["La", 0.8078, 0.935, 0.8623], ["La", 0.421, 0.3377, 0.6911], ["Hf", 0.9733, 0.5501, 0.8041], ["O", 0.8121, 0.4421, 0.775], ["La", 0.2197, 0.959, 0.6747], ["N", 0.6896, 0.8408, 0.9614], ["Hf", 0.8753, 0.4992, 0.68], ["N", 0.5326, 0.9737, 0.7611], ["O", 0.1568, 0.8103, 0.9624], ["O", 0.495, 0.5017, 0.9621], ["O", 0.6957, 0.6897, 0.9104], ["O", 0.4397, 0.3028, 0.8293], ["O", 0.0714, 0.7611, 0.7778], ["N", 0.0029, 0.0005, 0.6547], ["O", 0.163, 0.3398, 0.6496], ["O", 0.2326, 0.4707, 0.8476], ["Hf", 0.3224, 0.6036, 0.8135], ["O", 0.3381, 0.1763, 0.6488], ["O", 0.8542, 0.1718, 0.9634], ["O", 0.6585, 0.3533, 0.9629], ["O", 0.7363, 0.3659, 0.7117], ["O", 0.3383, 0.5633, 0.7169], ["O", 0.0219, 0.5196, 0.6482], ["O", 0.4912, 0.9968, 0.9599], ["O", 0.9369, 0.2431, 0.7767], ["O", 0.3706, 0.4817, 0.7819], ["O", 0.0428, 0.4996, 0.7046], ["O", 0.7686, 0.0006, 0.8154], ["Hf", 0.9652, 0.0833, 0.7936], ["La", 0.7538, 0.207, 0.7479], ["N", 0.2375, 0.9593, 0.862], ["O", 0.8764, 0.1719, 0.7085], ["O", 0.9046, 0.4, 0.8385], ["La", 0.6854, 0.1946, 0.9306], ["Hf", 0.242, 0.6246, 0.6888], ["Hf", 0.0013, 0.1932, 0.931], ["O", 0.8197, 0.6543, 0.9622], ["O", 0.4626, 0.9916, 0.6477], ["O", 0.5015, 0.1183, 0.894], ["N", 0.0002, 0.7047, 0.8355], ["Hf", 0.1789, 0.8939, 0.8164], ["O", 0.3126, 0.0537, 0.7826], ["O", 0.1706, 0.215, 0.7783], ["O", 0.5165, 0.5128, 0.6509], ["La", 0.2694, 0.9974, 0.9298], ["La", 0.5189, 0.7664, 0.9262], ["La", 0.1469, 0.3793, 0.7466], ["O", 0.5921, 0.5509, 0.7135], ["O", 0.0113, 0.0117, 0.9635]]}, "structure_after_r2scan": {"lattice_angstrom": [[9.228, 5.328, 0.0], [-9.228, 5.328, 0.0], [0.0, 0.0, 44.756]], "sites_fractional": [["Si", 0.0048, 0.5035, 0.6125], ["Si", 0.1683, 0.8346, 0.6025], ["Si", 0.9998, 0.0019, 0.6162], ["Si", 0.1682, 0.3362, 0.614], ["Si", 0.3386, 0.6697, 0.6125], ["Si", 0.3346, 0.1729, 0.6129], ["Si", 0.5047, 0.5047, 0.6137], ["Si", 0.6674, 0.842, 0.6117], ["Si", 0.4931, 0.9971, 0.612], ["Si", 0.6728, 0.3356, 0.6144], ["Si", 0.8396, 0.6617, 0.6133], ["Si", 0.8345, 0.1682, 0.6128], ["C", 0.1706, 0.6682, 0.5976], ["C", 0.3324, 0.0049, 0.5971], ["C", 0.1663, 0.1685, 0.5995], ["C", 0.3357, 0.5013, 0.5992], ["C", 0.4991, 0.8349, 0.5973], ["C", 0.5047, 0.3367, 0.5997], ["C", 0.6731, 0.6717, 0.6], ["C", 0.8372, 0.0035, 0.5984], ["C", 0.6649, 0.1655, 0.5995], ["C", 0.8371, 0.4991, 0.5979], ["C", 0.0003, 0.8346, 0.5992], ["C", 0.0023, 0.3363, 0.5989], ["Si", 0.1672, 0.6658, 0.5549], ["Si", 0.3338, 0.0017, 0.5548], ["Si", 0.1659, 0.1674, 0.557], ["Si", 0.334, 0.4997, 0.5568], ["Si", 0.5002, 0.8335, 0.5559], ["Si", 0.5009, 0.3343, 0.557], ["Si", 0.6678, 0.6671, 0.557], ["Si", 0.8347, 0.0013, 0.5566], ["Si", 0.6666, 0.1663, 0.5569], ["Si", 0.8332, 0.4988, 0.5562], ["Si", 0.9989, 0.834, 0.5556], ["Si", 0.9999, 0.3333, 0.5566], ["C", 0.1667, 0.5, 0.5421], ["C", 0.3333, 0.8333, 0.5421], ["C", 0.1667, 1.0, 0.5421], ["C", 0.3333, 0.3333, 0.5421], ["C", 0.5, 0.6667, 0.5421], ["C", 0.5, 0.1667, 0.5421], ["C", 0.6667, 0.5, 0.5421], ["C", 0.8333, 0.8333, 0.5421], ["C", 0.6667, 1.0, 0.5421], ["C", 0.8333, 0.3333, 0.5421], ["C", 0.0, 0.6667, 0.5421], ["C", 0.0, 0.1667, 0.5421], ["Si", 0.1667, 0.5, 0.4998], ["Si", 0.3333, 0.8333, 0.4998], ["Si", 0.1667, 1.0, 0.4998], ["Si", 0.3333, 0.3333, 0.4998], ["Si", 0.5, 0.6667, 0.4998], ["Si", 0.5, 0.1667, 0.4998], ["Si", 0.6667, 0.5, 0.4998], ["Si", 0.8333, 0.8333, 0.4998], ["Si", 0.6667, 1.0, 0.4998], ["Si", 0.8333, 0.3333, 0.4998], ["Si", 0.0, 0.6667, 0.4998], ["Si", 0.0, 0.1667, 0.4998], ["C", 0.1667, 0.6667, 0.4857], ["C", 0.3333, 0.0, 0.4857], ["C", 0.1667, 0.1667, 0.4857], ["C", 0.3333, 0.5, 0.4857], ["C", 0.5, 0.8333, 0.4857], ["C", 0.5, 0.3333, 0.4857], ["C", 0.6667, 0.6667, 0.4857], ["C", 0.8333, 0.0, 0.4857], ["C", 0.6667, 0.1667, 0.4857], ["C", 0.8333, 0.5, 0.4857], ["C", 0.0, 0.8333, 0.4857], ["C", 0.0, 0.3333, 0.4857], ["Si", 0.1667, 0.6667, 0.4435], ["Si", 0.3333, 0.0, 0.4435], ["Si", 0.1667, 0.1667, 0.4435], ["Si", 0.3333, 0.5, 0.4435], ["Si", 0.5, 0.8333, 0.4435], ["Si", 0.5, 0.3333, 0.4435], ["Si", 0.6667, 0.6667, 0.4435], ["Si", 0.8333, 0.0, 0.4435], ["Si", 0.6667, 0.1667, 0.4435], ["Si", 0.8333, 0.5, 0.4435], ["Si", 0.0, 0.8333, 0.4435], ["Si", 0.0, 0.3333, 0.4435], ["C", 1.0, 0.5, 0.4296], ["C", 0.1667, 0.8333, 0.4296], ["C", 0.0, 0.0, 0.4296], ["C", 0.1667, 0.3333, 0.4296], ["C", 0.3333, 0.6667, 0.4296], ["C", 0.3333, 0.1667, 0.4296], ["C", 0.5, 0.5, 0.4296], ["C", 0.6667, 0.8333, 0.4296], ["C", 0.5, 1.0, 0.4296], ["C", 0.6667, 0.3333, 0.4296], ["C", 0.8333, 0.6667, 0.4296], ["C", 0.8333, 0.1667, 0.4296], ["Si", 1.0, 0.5, 0.3873], ["Si", 0.1667, 0.8333, 0.3873], ["Si", 0.0, 0.0, 0.3873], ["Si", 0.1667, 0.3333, 0.3873], ["Si", 0.3333, 0.6667, 0.3873], ["Si", 0.3333, 0.1667, 0.3873], ["Si", 0.5, 0.5, 0.3873], ["Si", 0.6667, 0.8333, 0.3873], ["Si", 0.5, 1.0, 0.3873], ["Si", 0.6667, 0.3333, 0.3873], ["Si", 0.8333, 0.6667, 0.3873], ["Si", 0.8333, 0.1667, 0.3873], ["C", 0.1667, 0.6667, 0.3732], ["C", 0.3333, 0.0, 0.3732], ["C", 0.1667, 0.1667, 0.3732], ["C", 0.3333, 0.5, 0.3732], ["C", 0.5, 0.8333, 0.3732], ["C", 0.5, 0.3333, 0.3732], ["C", 0.6667, 0.6667, 0.3732], ["C", 0.8333, 0.0, 0.3732], ["C", 0.6667, 0.1667, 0.3732], ["C", 0.8333, 0.5, 0.3732], ["C", 0.0, 0.8333, 0.3732], ["C", 0.0, 0.3333, 0.3732], ["H", 0.1667, 0.6667, 0.3493], ["H", 0.3333, 0.0, 0.3493], ["H", 0.1667, 0.1667, 0.3493], ["H", 0.3333, 0.5, 0.3493], ["H", 0.5, 0.8333, 0.3493], ["H", 0.5, 0.3333, 0.3493], ["H", 0.6667, 0.6667, 0.3493], ["H", 0.8333, 0.0, 0.3493], ["H", 0.6667, 0.1667, 0.3493], ["H", 0.8333, 0.5, 0.3493], ["H", 0.0, 0.8333, 0.3493], ["H", 0.0, 0.3333, 0.3493], ["Si", 0.998, 0.496, 0.9997], ["Si", 0.1613, 0.8264, 0.9993], ["Si", 0.9999, 0.0001, 0.001], ["Si", 0.1615, 0.327, 0.0026], ["Si", 0.3285, 0.6624, 0.9993], ["Si", 0.332, 0.1684, 0.0002], ["Si", 0.4977, 0.4992, 0.9999], ["Si", 0.6682, 0.8324, 0.9987], ["Si", 0.4946, 0.9952, 0.9974], ["Si", 0.6634, 0.3346, 0.9997], ["Si", 0.8283, 0.6605, 1.0], ["Si", 0.8346, 0.1642, 0.0004], ["C", 0.164, 0.6629, 0.014], ["C", 0.3301, 0.998, 0.0126], ["C", 0.1658, 0.1635, 0.0154], ["C", 0.3307, 0.4975, 0.0137], ["C", 0.4975, 0.8307, 0.0124], ["C", 0.4984, 0.3335, 0.0142], ["C", 0.664, 0.6637, 0.0139], ["C", 0.8328, 0.9988, 0.0145], ["C", 0.664, 0.1647, 0.0118], ["C", 0.8322, 0.4973, 0.0137], ["C", 0.996, 0.8295, 0.0133], ["C", 0.9973, 0.3313, 0.0148], ["Si", 0.1663, 0.666, 0.056], ["Si", 0.3328, 0.9995, 0.0555], ["Si", 0.1664, 0.1656, 0.0569], ["Si", 0.3333, 0.5, 0.0562], ["Si", 0.4994, 0.833, 0.0553], ["Si", 0.4998, 0.3336, 0.0563], ["Si", 0.666, 0.666, 0.056], ["Si", 0.8331, 0.9997, 0.0563], ["Si", 0.6659, 0.166, 0.0554], ["Si", 0.8332, 0.4996, 0.0561], ["Si", 0.999, 0.8325, 0.0559], ["Si", 0.9993, 0.3331, 0.0566], ["C", 0.1667, 0.5, 0.0702], ["C", 0.3333, 0.8333, 0.0702], ["C", 0.1667, 1.0, 0.0702], ["C", 0.3333, 0.3333, 0.0702], ["C", 0.5, 0.6667, 0.0702], ["C", 0.5, 0.1667, 0.0702], ["C", 0.6667, 0.5, 0.0702], ["C", 0.8333, 0.8333, 0.0702], ["C", 0.6667, 1.0, 0.0702], ["C", 0.8333, 0.3333, 0.0702], ["C", 0.0, 0.6667, 0.0702], ["C", 0.0, 0.1667, 0.0702], ["Si", 0.1667, 0.5, 0.1125], ["Si", 0.3333, 0.8333, 0.1125], ["Si", 0.1667, 1.0, 0.1125], ["Si", 0.3333, 0.3333, 0.1125], ["Si", 0.5, 0.6667, 0.1125], ["Si", 0.5, 0.1667, 0.1125], ["Si", 0.6667, 0.5, 0.1125], ["Si", 0.8333, 0.8333, 0.1125], ["Si", 0.6667, 1.0, 0.1125], ["Si", 0.8333, 0.3333, 0.1125], ["Si", 0.0, 0.6667, 0.1125], ["Si", 0.0, 0.1667, 0.1125], ["C", 0.1667, 0.6667, 0.1266], ["C", 0.3333, 0.0, 0.1266], ["C", 0.1667, 0.1667, 0.1266], ["C", 0.3333, 0.5, 0.1266], ["C", 0.5, 0.8333, 0.1266], ["C", 0.5, 0.3333, 0.1266], ["C", 0.6667, 0.6667, 0.1266], ["C", 0.8333, 0.0, 0.1266], ["C", 0.6667, 0.1667, 0.1266], ["C", 0.8333, 0.5, 0.1266], ["C", 0.0, 0.8333, 0.1266], ["C", 0.0, 0.3333, 0.1266], ["Si", 0.1667, 0.6667, 0.1688], ["Si", 0.3333, 0.0, 0.1688], ["Si", 0.1667, 0.1667, 0.1688], ["Si", 0.3333, 0.5, 0.1688], ["Si", 0.5, 0.8333, 0.1688], ["Si", 0.5, 0.3333, 0.1688], ["Si", 0.6667, 0.6667, 0.1688], ["Si", 0.8333, 0.0, 0.1688], ["Si", 0.6667, 0.1667, 0.1688], ["Si", 0.8333, 0.5, 0.1688], ["Si", 0.0, 0.8333, 0.1688], ["Si", 0.0, 0.3333, 0.1688], ["C", 1.0, 0.5, 0.1827], ["C", 0.1667, 0.8333, 0.1827], ["C", 0.0, 0.0, 0.1827], ["C", 0.1667, 0.3333, 0.1827], ["C", 0.3333, 0.6667, 0.1827], ["C", 0.3333, 0.1667, 0.1827], ["C", 0.5, 0.5, 0.1827], ["C", 0.6667, 0.8333, 0.1827], ["C", 0.5, 1.0, 0.1827], ["C", 0.6667, 0.3333, 0.1827], ["C", 0.8333, 0.6667, 0.1827], ["C", 0.8333, 0.1667, 0.1827], ["Si", 1.0, 0.5, 0.225], ["Si", 0.1667, 0.8333, 0.225], ["Si", 0.0, 0.0, 0.225], ["Si", 0.1667, 0.3333, 0.225], ["Si", 0.3333, 0.6667, 0.225], ["Si", 0.3333, 0.1667, 0.225], ["Si", 0.5, 0.5, 0.225], ["Si", 0.6667, 0.8333, 0.225], ["Si", 0.5, 1.0, 0.225], ["Si", 0.6667, 0.3333, 0.225], ["Si", 0.8333, 0.6667, 0.225], ["Si", 0.8333, 0.1667, 0.225], ["C", 0.1667, 0.6667, 0.2391], ["C", 0.3333, 0.0, 0.2391], ["C", 0.1667, 0.1667, 0.2391], ["C", 0.3333, 0.5, 0.2391], ["C", 0.5, 0.8333, 0.2391], ["C", 0.5, 0.3333, 0.2391], ["C", 0.6667, 0.6667, 0.2391], ["C", 0.8333, 0.0, 0.2391], ["C", 0.6667, 0.1667, 0.2391], ["C", 0.8333, 0.5, 0.2391], ["C", 0.0, 0.8333, 0.2391], ["C", 0.0, 0.3333, 0.2391], ["H", 0.1667, 0.6667, 0.263], ["H", 0.3333, 0.0, 0.263], ["H", 0.1667, 0.1667, 0.263], ["H", 0.3333, 0.5, 0.263], ["H", 0.5, 0.8333, 0.263], ["H", 0.5, 0.3333, 0.263], ["H", 0.6667, 0.6667, 0.263], ["H", 0.8333, 0.0, 0.263], ["H", 0.6667, 0.1667, 0.263], ["H", 0.8333, 0.5, 0.263], ["H", 0.0, 0.8333, 0.263], ["H", 0.0, 0.3333, 0.263], ["O", 0.5163, 0.7138, 0.8028], ["O", 0.0533, 0.9895, 0.8225], ["Hf", 0.0701, 0.736, 0.8776], ["Hf", 0.6878, 0.4636, 0.7409], ["O", 0.8868, 0.246, 0.904], ["Hf", 0.0247, 0.3646, 0.8696], ["O", 0.1519, 0.3087, 0.9664], ["O", 0.5585, 0.0687, 0.8362], ["O", 0.8744, 0.6326, 0.7116], ["N", 0.177, 0.4104, 0.9137], ["O", 0.0295, 0.5405, 0.8924], ["O", 0.1563, 0.216, 0.707], ["O", 0.8966, 0.9278, 0.7589], ["O", 0.8398, 0.1698, 0.6493], ["La", 0.6154, 0.0077, 0.6832], ["O", 0.7259, 0.401, 0.9024], ["O", 0.6569, 0.8588, 0.6474], ["O", 0.6993, 0.3495, 0.6504], ["O", 0.2686, 0.7727, 0.7076], ["O", 0.4949, 0.3053, 0.7536], ["La", 0.2147, 0.1756, 0.8608], ["Hf", 0.8577, 0.8346, 0.9384], ["O", 0.9998, 0.4887, 0.963], ["Hf", 0.5391, 0.9116, 0.8057], ["Hf", 0.6558, 0.4937, 0.9298], ["O", 0.2758, 0.773, 0.9039], ["O", 0.7421, 0.6461, 0.7628], ["O", 0.9968, 0.8182, 0.9072], ["Hf", 0.3548, 0.2547, 0.7858], ["O", 0.4215, 0.067, 0.7102], ["Hf", 0.3133, 0.3431, 0.9351], ["O", 0.3339, 0.1862, 0.9635], ["O", 0.57, 0.865, 0.8792], ["O", 0.8603, 0.9904, 0.912], ["O", 0.8605, 0.6508, 0.6495], ["Hf", 0.3288, 0.9351, 0.743], ["La", 0.5376, 0.6841, 0.7492], ["O", 0.3314, 0.6706, 0.6485], ["O", 0.1321, 0.9156, 0.7244], ["O", 0.1722, 0.1527, 0.9146], ["La", 0.7153, 0.7211, 0.6777], ["O", 0.3165, 0.6503, 0.9621], ["Hf", 0.1452, 0.5706, 0.9307], ["Hf", 0.4141, 0.9177, 0.8666], ["O", 0.1301, 0.5236, 0.7891], ["N", 0.3285, 0.7885, 0.8257], ["Hf", 1.0, 0.1648, 0.6768], ["O", 0.6263, 0.8269, 0.7085], ["Hf", 0.9514, 0.783, 0.7475], ["La", 0.6283, 0.2937, 0.8559], ["O", 0.9941, 0.1642, 0.8586], ["O", 0.4678, 0.386, 0.906], ["La", 0.8005, 0.9127, 0.8634], ["La", 0.3875, 0.3458, 0.6886], ["Hf", 0.9563, 0.527, 0.8041], ["O", 0.7958, 0.4163, 0.7747], ["La", 0.2121, 0.9492, 0.6765], ["N", 0.6855, 0.8338, 0.9614], ["Hf", 0.863, 0.4775, 0.6805], ["N", 0.5128, 0.939, 0.7617], ["O", 0.1526, 0.8114, 0.9631], ["O", 0.491, 0.495, 0.962], ["O", 0.6946, 0.683, 0.9104], ["O", 0.4226, 0.2808, 0.828], ["O", 0.0598, 0.7385, 0.7775], ["N", 0.9976, 0.9941, 0.6546], ["O", 0.1632, 0.3355, 0.6511], ["O", 0.22, 0.445, 0.8477], ["Hf", 0.3059, 0.5772, 0.8136], ["O", 0.3333, 0.1675, 0.6493], ["O", 0.8502, 0.1678, 0.9636], ["O", 0.6578, 0.3489, 0.9629], ["O", 0.7235, 0.3377, 0.7112], ["O", 0.3183, 0.5247, 0.7125], ["O", 0.0268, 0.5246, 0.649], ["O", 0.4873, 0.9941, 0.9604], ["O", 0.916, 0.2133, 0.7768], ["O", 0.3479, 0.4552, 0.7803], ["O", 0.0221, 0.4573, 0.7035], ["O", 0.754, 0.9694, 0.8159], ["Hf", 0.947, 0.0541, 0.7929], ["La", 0.7312, 0.1769, 0.7487], ["N", 0.2275, 0.9419, 0.8616], ["O", 0.8526, 0.1367, 0.7088], ["O", 0.8891, 0.3799, 0.8386], ["La", 0.6789, 0.1855, 0.9307], ["Hf", 0.2187, 0.5926, 0.6862], ["Hf", 0.9965, 0.1845, 0.9315], ["O", 0.8166, 0.6497, 0.9627], ["O", 0.4523, 0.9813, 0.6471], ["O", 0.4927, 0.1003, 0.894], ["N", 0.9902, 0.6854, 0.8355], ["Hf", 0.1646, 0.8747, 0.8167], ["O", 0.2972, 0.0291, 0.7822], ["O", 0.1504, 0.186, 0.7769], ["O", 0.5135, 0.5141, 0.65], ["La", 0.2669, 0.9885, 0.9295], ["La", 0.5144, 0.7522, 0.9265], ["La", 0.1266, 0.3559, 0.7472], ["O", 0.582, 0.5316, 0.7128], ["O", 0.0054, 0.006, 0.9639]]}, "definitions": "The barrier for holes is the channel's valence edge less the insulator's, and that for electrons is the insulator's conduction edge less the channel's. By our own rule, the glass's valence edge passes over one filled level for every 20 anions, which in oxides usually puts it 0.2 to 0.7 eV under the highest, and with nitrogen can put it further. Its conduction edge passes over up to as many empty levels that are spread over fewer than ten atoms.", "run_times": ["r²SCAN and HSE06 on the channel's crystal (8 atoms): 8 s on 16 vCPUs (Intel Xeon).", "melt, quench and vibrations of the glass with PET-MAD, 6 runs (95 atoms): 2,082 to 2,188 s each on 4 vCPUs (AMD EPYC).", "r²SCAN relaxation of the glass in the DFT code, 6 runs (95 atoms): 188 to 1,425 s each on 16 vCPUs (AMD EPYC, Intel Xeon).", "levels of the glass in the DFT code, once with HSE06 and twice with dielectric-dependent PBE0, 6 runs (95 atoms): 432 to 1,003 s each on 16 vCPUs (AMD EPYC, Intel Xeon).", "melt and quench of the insulator on the channel with PET-MAD, 10 runs (269 atoms): 1,125 to 1,647 s each on 16 vCPUs (AMD EPYC).", "r²SCAN relaxation of the stack in the DFT code, 10 runs (365 atoms): 278 to 501 s each on 16 vCPUs (Intel Xeon)."]}